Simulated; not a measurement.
{"formula": "Sn5GeTe7", "space_group": "C2/m", "property": "band gap", "method": {"name": "HSE06, without phonons or spin–orbit coupling, but for the values that name the coupling", "program": "dft", "known_error": "In our tests HSE06 closed several narrow gaps, of up to 0.3 eV, and an optical one of 0.75 eV. A zero can also be false where the real crystal has a lower symmetry."}, "notes": ["The calculation keeps the crystal's symmetry, so it could miss a gap that needs orbitals or charges to order, or atoms to pair."], "structure": {"cell": {"a": 14.596, "b": 4.321, "c": 26.032, "beta": 91.25}, "sites": [["Sn", "2a", 0, 0, 0], ["Sn", "2c", 0, 0, 0.5], ["Sn", "4i", 0.2705, 0, 0.4218], ["Sn", "4i", 0.2801, 0, 0.0776], ["Sn", "4i", 0.436, 0, 0.8535], ["Sn", "4i", 0.4418, 0, 0.6493], ["Ge", "4i", 0.1594, 0, 0.7171], ["Te", "4i", 0.0886, 0, 0.8906], ["Te", "4i", 0.0932, 0, 0.6131], ["Te", "4i", 0.1836, 0, 0.3164], ["Te", "4i", 0.1942, 0, 0.1788], ["Te", "4i", 0.3615, 0, 0.9636], ["Te", "4i", 0.3629, 0, 0.5345], ["Te", "4i", 0.452, 0, 0.2513]], "relaxed_in": "r²SCAN+rVV10", "starting_structure": "a calculated one from the Alexandria database"}, "values": {"band_gap_eV": 0.0, "band_gap_with_spin_orbit_eV": 0.0}, "ground_state": {"method": "r²SCAN+rVV10", "program": "dft", "energy_above_hull_meV_per_atom": 38, "band_gap_eV": 0.0, "band_gap_with_spin_orbit_eV": 0.0, "magnetic_order": "none"}, "notes_on_the_results": {"notes": ["When HSE06 is made self-consistent with spin–orbit coupling, there is still no gap.", "The remaining notes are on the crystal's structure and ground state.", "The crystal's relaxation began in space group Cm with 26 atoms in the primitive cell, and ended within 0.03 Å of the higher symmetry of space group C2/m."]}, "run_times": {"this_property": ["HSE06 single point with band energies (26 atoms, 15 k-points, bands at 11 k-points): 3.7 min on 32 vCPUs (Intel Xeon).", "r²SCAN+SOC single point with band energies (26 atoms, 40 k-points, with a search for the band edges over many further k-points): 5.0 min on 16 vCPUs (Intel Xeon).", "HSE06+SOC single point with band energies (26 atoms, 15 k-points, bands at 3 k-points): 22 min on 8 vCPUs (AMD EPYC).", "r²SCAN single point (26 atoms, 20 k-points): 24 s on 4 vCPUs (AMD EPYC).", "r²SCAN single point (26 atoms, 144 k-points): 75 s on 16 vCPUs (Intel Xeon).", "r²SCAN single point with band energies (26 atoms, 54 k-points, bands at 105 k-points): 3.0 min on 16 vCPUs (Intel Xeon).", "Together these used 7.3 vCPU-hours."]}}